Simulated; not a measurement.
{"formula": "Na6I5Cl", "space_group": "C2/m", "property": "relaxed structure and formation energy", "method": {"name": "r²SCAN+rVV10", "program": "our DFT code"}, "notes": ["A learned potential took the relaxation's first steps, and DFT finished it. No distortion of lower symmetry was looked for, except any that an order of spins or orbitals brings, so the crystal may be unstable against one.", "The values with spin–orbit coupling rest on a further run, with no atom moved. All the others leave it out. In our tests on six compounds, our DFT code and VASP differed by 0.01 eV per atom on average in the coupling's effect on the formation energy.", "The hull is built from a list of measured and predicted phases of these elements, in the same method. Most of those were relaxed by a learned potential and then loosely by DFT, which in a few left the potential's cell as it was.", "A label such as Na1 counts that element's sites, in the structure's order.", "The formation energy is relative to bcc Na, solid I₂ and Cl₂ molecules.", "Our list of phases has no other structure of this formula, so none was compared.", "The gap of a halide in r²SCAN+rVV10 is typically 25 to 35% too narrow, by our tests.", "With spin–orbit coupling a gap in r²SCAN+rVV10 is usually too narrow, so it needn't be nearer the real one than the gap without."], "values": {"formation_energy_eV_per_atom": -1.565, "energy_above_hull_meV_per_atom": 19, "cohesive_energy_eV_per_atom": 2.85, "band_gap_eV": 4.3, "gap_is_direct": true, "least_direct_gap_eV": 4.3, "density_g_per_cm3": 3.62, "volume_Å3_per_atom": 30.87, "magnetic_order": "none", "formation_energy_with_spin_orbit_eV_per_atom": -1.553, "band_gap_with_spin_orbit_eV": 3.98, "least_direct_gap_with_spin_orbit_eV": 3.98, "dimensions_of_bonding": 3, "is_polar": false, "nearest_neighbours_Å": {"Na–Cl": 2.94, "Na–I": 3.12}, "neighbours": {"Na1": "1 Cl at 2.95 Å and 5 I (2 at 3.14, 2 at 3.17 and 1 at 3.33 Å) [NaClI₅ octahedron, angles 86 to 94°]", "Na2": "1 Cl at 2.94 Å and 5 I at 3.12 to 3.31 Å [NaClI₅ octahedron, angles 86 to 94°]", "I1": "6 Na (4 at 3.12 and 2 at 3.33 Å)", "I2": "6 Na (2 at 3.13, 2 at 3.14 and 2 at 3.31 Å)", "I3": "6 Na (4 at 3.16 and 2 at 3.17 Å)", "Cl": "6 Na (4 at 2.94 and 2 at 2.95 Å)"}, "lowest_mixture_of_other_formulas": [{"formula": "NaI", "space_group": "Fm-3m", "share_of_atoms": 0.833, "formation_energy_eV_per_atom": -1.472, "structure_is_from": "the Materials Project"}, {"formula": "NaCl", "space_group": "Fm-3m", "share_of_atoms": 0.167, "formation_energy_eV_per_atom": -2.147, "structure_is_from": "the Materials Project"}], "energy_above_that_mixture_meV_per_atom": 19}, "structure": {"cell": {"a": 7.692, "b": 13.313, "c": 7.677, "beta": 109.52}, "sites": [["Na", "4i", 0.2693, 0, 0.7389], ["Na", "8j", 0.2342, 0.3448, 0.7374], ["I", "2a", 0, 0, 0], ["I", "4g", 0, 0.3309, 0], ["I", "4h", 0, 0.1666, 0.5], ["Cl", "2d", 0, 0.5, 0.5]], "relaxed_in": "r²SCAN+rVV10", "before_relaxation": {"source": "a calculated one from the Alexandria database", "space_group": "C2/m", "cell": {"a": 7.819, "b": 13.562, "c": 7.852, "beta": 109.46}, "sites": [["Na", "4i", 0.268, 0, 0.7377], ["Na", "8j", 0.2349, 0.3446, 0.7378], ["I", "2a", 0, 0, 0], ["I", "4g", 0, 0.3322, 0], ["I", "4h", 0, 0.167, 0.5], ["Cl", "2d", 0, 0.5, 0.5]]}}, "notes_on_the_results": {"notes": ["Through its 5 I and 1 Cl, each Na shares edges with 12 Na, and corners with 6 Na (Na–Cl/I–Na 173 to 180°).", "The relaxed crystal is itself among the listed phases, one from Alexandria.", "No moments survive from a start with parallel spins.", "The band gap is direct, at Γ."], "on_the_method": {"known_error": "On compounds with a large volume per atom in our tests, it missed measured formation enthalpies by 0.06 eV per atom and volumes by 1.7% on average. Its competing phases and elements may have used any of our builds. Put on one zero, their energies agreed within 0.13 meV per atom in nine of ten, but about one magnetic run in fifty ended in another state."}}, "run_times": {"relaxation_and_ground_state": ["The learned potential PET-MAD, first guess at the structure, which DFT may not use (12 atoms): 16 s on 4 vCPUs (Intel Xeon).", "Our DFT code, r²SCAN+rVV10 single point, 2 runs (12 atoms, 3×3×3 k-mesh): 14 s and 22 s (spin-polarised) on 4 vCPUs (Intel Xeon).", "Our DFT code, r²SCAN+rVV10 single point (12 atoms, 5×5×5 k-mesh): 9 s on 16 vCPUs (Intel Xeon).", "Our DFT code, r²SCAN+rVV10 relaxation (12 atoms, 3×3×3 k-mesh, 4 steps): 10 s on 16 vCPUs (Intel Xeon).", "Our DFT code, r²SCAN+rVV10 single point with band energies (12 atoms, 3×3×3 k-mesh, bands at 72 k-points): 5 s on 16 vCPUs (AMD EPYC).", "Our DFT code, r²SCAN+rVV10 single point with band energies (12 atoms, 3×3×3 k-mesh, bands at 11 k-points): 17 s on 4 vCPUs (Intel Xeon).", "Our DFT code, r²SCAN+rVV10+SOC single point with band energies, 2 runs (12 atoms, 3×3×3 k-mesh): 15 s (with a search for the band edges over many further k-points) and 16 s (bands at 9 k-points) on 16 vCPUs (Intel Xeon).", "Together these used 19 vCPU-minutes."]}}